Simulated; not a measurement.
{"formula": "La3ScSn2", "space_group": "Immm", "property": "a calculation that gave no result", "of": {"calculation": "magnetocrystalline anisotropy", "settings": {"functional": "r2SCAN", "self-consistent": false}}, "method": {"name": "magnetocrystalline anisotropy, for the crystal as relaxed in r²SCAN", "program": "dft"}, "notes": ["The remaining notes are on the crystal's structure and ground state.", "r²SCAN can give a metal moments that are too large, or that the real one lacks, and can choose the wrong order."], "structure": {"cell": {"a": 4.565, "b": 4.9, "c": 17.31}, "sites": [["La", "2a", 0, 0, 0], ["La", "4j", 0.5, 0, 0.1773], ["Sc", "2c", 0.5, 0.5, 0], ["Sn", "4j", 0.5, 0, 0.3708]], "relaxed_in": "r²SCAN", "starting_structure": "a calculated one from the Alexandria database"}, "ground_state": {"method": "r²SCAN", "program": "dft", "energy_above_hull_meV_per_atom": 41, "magnetic_order": "ferromagnetic"}, "notes_on_the_results": {"notes": ["The anisotropy is not settled, since the spins' response to spin–orbit coupling could not be solved."]}, "run_times": {"this_calculation": ["r²SCAN single point with force-theorem magnetic anisotropy, stopped by an error (6 atoms, 243 k-points, spin-polarised): 33 s on 16 vCPUs (AMD EPYC)."]}}